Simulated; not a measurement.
{"what": "The passage of one Bi atom through monolayer 1H-WSe₂ with one W vacancy.", "series": ["Metals through monolayer 1H-WSe₂ with one W vacancy (the metal changes)", "Bi through openings in monolayer 1H-WSe₂ (the opening changes)", "Bi through sheets with one metal vacancy (the sheet changes)"], "method": "Plane-wave PAW DFT in our DFT code, with a smooth cutoff about 450 eV, Gaussian smearing of 0.01 eV, a dipole correction and a search for lower electronic states at each minimum and top. Structures, and every value that names no other method, are from r²SCAN+rVV10 on Γ alone, at its own lattice constant. The values of HSE06+rVV10, rev-vdW-DF2, RPBE are single points at those structures, and not their own minima or saddles. HSE06's rVV10 has our DFT code's own fitted damping. RPBE has no dispersion. Each value under energies includes the change that r²SCAN+rVV10 gave on a Γ-centred 3×3 k-mesh. The periodic cell is neutral, with one guest, and the sheet free-standing, with no substrate, metal film or field. Energies are static, with no zero-point or thermal terms, and with collinear spin and no spin–orbit coupling.", "search": "The learned potential PET-MAD-S 1.6 proposed the structures: it dropped the atom on up to ten spots of each face (or of one, where they're alike) and put it at 16 random places in the sheet, all within 2.5 Å of the defect's middle, and relaxed 2 ways through, of which 1 had its minima relaxed in DFT. The minima and tops given here were then relaxed in r²SCAN+rVV10, with every atom free and the cell fixed, the tops by a climbing elastic band. The atom was also dropped into the widest channel in r²SCAN+rVV10 itself. The path is the lowest over all those hops, which may be joined through copies by symmetry. Hops that looked far lower than the highest weren't climbed. No path was tried on which the atom stays behind in place of one of the sheet's, so a lower route may exist.", "lab_check": "The barriers are unchecked, as we found no measured one for a metal's passage through a known opening. Against related measurements, mostly on supported sheets or bulk crystals, r²SCAN+rVV10 missed two of our marks. Taking a top under the free atom's energy plus 0.3 eV as passable, it gave 4 of 5 reported outcomes (3 of them inferred with DFT's help), but not the only one that was blocked, Au at bilayer silica. For K on graphene it gave a binding 46% (0.46 eV) stronger, and a height just over 7% lower, than those on graphite, against marks of 25% and 7%. It met our marks on 6 bond lengths in graphene's holes (1.2% off on average; 4 are EXAFS fits of N-doped carbon powders) and on adatoms' sites and magnetism (5 of 6 right, but not Co's site).", "known_errors": "The search can miss a lower path or minimum. A second one, with other random starts and twice the effort, moved 5 of 58 random cases' barriers by over 0.1 eV: one down by 0.4 eV (53%), and four up by 8 to 14%. Another learned potential led DFT to a barrier over 0.1 eV lower in 2 of 27 (by 4 to 5%), and to such a deeper minimum in 1 of 28 (by 7% of its binding). Cells about twice as large moved 10 barriers by 0.05 eV on average (1.5% of their mean, but 45% of the smallest), and their binding energies by up to 7%, though the cases that depend most on the k-mesh weren't among them. In 4 cases VASP, on the same structures, differed by up to 0.02 eV in the barrier (at most 8%) and up to 0.13 eV in the binding energy (29% of that one).", "definitions": "A minimum counts if the guest has pulled none of the sheet's atoms from its place and lies within 3.3 Å of the defect's axis, or else only where no other was found. A landing is the lowest such one that an atom dropped from that side relaxed into, which can lie within the sheet, or at which the proposed paths stopped at over 2.2 Å from the middle on that side, if the way from there has the same top. A barrier is the path's top over that landing, so it leaves out the energy to get away again afterwards. The binding energy is the free atom's and the empty sheet's, less that of the deepest minimum that counts, which needn't lie on the path. A height is over the sheet's middle plane, as that lies about the atom. The solid metal is rhombohedral Bi.", "empty_sheet": {"cell": "W26Se54", "unstrained_lattice_constant_A": 3.299, "faces_are_alike": false, "widest_straight_channel_radius_to_the_nuclei_A": 1.87, "cell_moment_muB": {"r²SCAN+rVV10": 0.0, "HSE06+rVV10": 0.0, "rev-vdW-DF2": 0.0, "RPBE": 0.0}, "highest_filled_and_lowest_empty_level_from_the_upper_vacuum_eV": {"r²SCAN+rVV10": [-5.15, -4.73], "HSE06+rVV10": [-5.41, -4.64]}, "about": "This is the lowest form that was found from starts near the plain cut. One whose atoms have hopped to other sites could be lower.", "largest_move_as_the_opening_relaxed_A": 0.28}, "free_atom_moment_muB": {"r²SCAN+rVV10": 3.0, "HSE06+rVV10": 3.0, "rev-vdW-DF2": 3.0, "RPBE": 3.0}, "outcome": "A trap lies on the path, out of which the atom has to climb about 2.5 eV in r²SCAN+rVV10, more than the barrier from above. On the way from below the atom meets a trap, out of which it has to climb about 2.4 eV in r²SCAN+rVV10, more than the barrier from that side. In r²SCAN+rVV10 the cell's moment is 3 μB at the upper landing and 1 at the top, so the barrier assumes that the spin changes freely on the way. In r²SCAN+rVV10 the opening holds the atom 2.8 eV more tightly than the perfect sheet does, so getting away costs more than passing.", "energies": {"barrier_from_above_eV": {"r²SCAN+rVV10": 1.39, "HSE06+rVV10": 1.3, "rev-vdW-DF2": 1.24, "RPBE": 1.44}, "barrier_from_below_eV": {"r²SCAN+rVV10": 1.39, "HSE06+rVV10": 1.3, "rev-vdW-DF2": 1.24, "RPBE": 1.44}, "binding_energy_eV": {"r²SCAN+rVV10": 3.05, "HSE06+rVV10": 3.99, "rev-vdW-DF2": 3.1, "RPBE": 1.98}, "top_over_the_free_atom_eV": {"r²SCAN+rVV10": -0.64, "HSE06+rVV10": -1.3, "rev-vdW-DF2": -0.82, "RPBE": 0.24}, "top_over_the_deepest_minimum_eV": {"r²SCAN+rVV10": 2.42, "HSE06+rVV10": 2.69, "rev-vdW-DF2": 2.28, "RPBE": 2.22}, "deepest_minimum_over_the_solid_metal_eV": {"r²SCAN+rVV10": -0.51}, "top_over_the_solid_metal_eV": {"r²SCAN+rVV10": 1.91}, "deepest_minimum_over_an_adatom_on_the_perfect_sheet_eV": {"r²SCAN+rVV10": -2.76, "HSE06+rVV10": -3.65, "rev-vdW-DF2": -2.77, "RPBE": -2.04}, "top_over_an_adatom_on_the_perfect_sheet_eV": {"r²SCAN+rVV10": -0.35, "HSE06+rVV10": -0.95, "rev-vdW-DF2": -0.49, "RPBE": 0.18}}, "agreement": {"barrier_from_above": "The 4 functionals span 0.20 eV (14% of r²SCAN+rVV10's value), and agree on the sign.", "binding_energy": "The 4 functionals span 2.01 eV (66% of r²SCAN+rVV10's value), and agree on the sign.", "top_over_the_free_atom": "The 4 functionals span 1.54 eV (241% of r²SCAN+rVV10's value), and differ in sign."}, "landing_from_above": {"height_A": 2.84, "nearest_neighbours_A": {"Se": [2.62, 2.62, 2.62]}, "guest_hirshfeld_moment_muB": 0.07, "guest_bader_charge_e": 0.87, "largest_move_of_a_sheet_atom_A": 0.66, "cell_moment_muB": {"r²SCAN+rVV10": 3.0, "HSE06+rVV10": 3.0, "rev-vdW-DF2": 3.0, "RPBE": 3.0}, "highest_filled_and_lowest_empty_level_from_the_upper_vacuum_eV": {"r²SCAN+rVV10": [-4.62, -4.12], "HSE06+rVV10": [-4.87, -3.97]}}, "landing_from_below": {"height_A": -2.84, "nearest_neighbours_A": {"Se": [2.62, 2.62, 2.62]}, "guest_hirshfeld_moment_muB": 0.07, "guest_bader_charge_e": 0.87, "largest_move_of_a_sheet_atom_A": 0.79, "cell_moment_muB": {"r²SCAN+rVV10": 3.0, "HSE06+rVV10": 3.0, "rev-vdW-DF2": 3.0, "RPBE": 3.0}, "highest_filled_and_lowest_empty_level_from_the_upper_vacuum_eV": {"r²SCAN+rVV10": [-4.94, -4.44], "HSE06+rVV10": [-5.19, -4.29]}}, "deepest_minimum": {"height_A": -0.0, "nearest_neighbours_A": {"Se": [2.74, 2.74, 2.74, 2.74, 2.86, 2.86], "W": [3.27, 3.27]}, "guest_hirshfeld_moment_muB": 0.01, "guest_bader_charge_e": 1.08, "largest_move_of_a_sheet_atom_A": 0.53, "cell_moment_muB": {"r²SCAN+rVV10": 1.0, "HSE06+rVV10": 1.0, "rev-vdW-DF2": 1.0, "RPBE": 1.0}, "highest_filled_and_lowest_empty_level_from_the_upper_vacuum_eV": {"r²SCAN+rVV10": [-5.09, -4.72], "HSE06+rVV10": [-5.31, -4.6]}}, "top_of_the_path": {"height_A": -1.74, "nearest_neighbours_A": {"Se": [2.6, 2.62, 2.62]}, "guest_hirshfeld_moment_muB": 0.6, "guest_bader_charge_e": 0.77, "largest_move_of_a_sheet_atom_A": 1.05, "cell_moment_muB": {"r²SCAN+rVV10": 1.0, "HSE06+rVV10": 1.0, "rev-vdW-DF2": 1.0, "RPBE": 1.0}, "highest_filled_and_lowest_empty_level_from_the_upper_vacuum_eV": {"r²SCAN+rVV10": [-4.93, -4.57], "HSE06+rVV10": [-5.13, -4.48]}, "energy_of_bending_the_sheet_alone_eV": 2.24}, "path": {"about": "From above to below, in r²SCAN+rVV10, without the finer mesh. Energies count from the landing from above, and the images' include the smearing's entropy.", "steps": [{"minimum_eV": 0.0, "height_A": 2.84, "nearest_neighbours_A": {"Se": [2.62, 2.62, 2.62]}}, {"hop": "climbed", "top_eV": 1.4, "images_height_A": [2.84, 1.74, 0.97, 0.48, 0.24, -0.0], "images_eV": [0.0, 1.4, 0.08, -0.6, -0.9, -1.03], "images_cell_moment_muB": [3.0, 1.0, 3.0, 1.0, 1.0, 1.0]}, {"minimum_eV": -1.03, "height_A": -0.0, "nearest_neighbours_A": {"Se": [2.74, 2.74, 2.74, 2.74, 2.86, 2.86], "W": [3.27, 3.27]}}, {"hop": "climbed", "top_eV": 1.43, "images_height_A": [-0.0, -0.29, -0.79, -1.74, -2.4, -2.84], "images_eV": [-1.03, -0.84, -0.12, 1.43, 0.44, 0.0], "images_cell_moment_muB": [1.0, 1.0, 1.0, 1.0, 3.0, 3.0]}, {"minimum_eV": 0.0, "height_A": -2.84, "nearest_neighbours_A": {"Se": [2.62, 2.62, 2.62]}}], "crosses_this_far_from_the_axis_A": 0.2}, "structures": {"about": "Cartesian positions in Å, from r²SCAN+rVV10, of the guest and of 24 of the sheet's atoms about its way.", "cell": [[14.846, 8.572, 0.0], [-14.846, 8.572, 0.0], [0.0, 0.0, 17.0]], "empty": ["W 3.34 -0.06 0.00", "Se 5.00 -0.96 -1.69", "Se -3.28 1.87 1.69", "Se -3.23 1.89 -1.60", "Se 1.62 -0.92 1.52", "Se 1.77 -1.02 -1.77", "W -1.61 2.90 0.11", "Se 0.00 2.09 1.87", "Se 0.00 1.78 -1.42", "Se -1.64 4.77 -1.61", "W 1.61 2.90 0.11", "Se 3.28 1.87 1.69", "Se 3.23 1.90 -1.60", "Se 1.64 4.77 -1.61", "W -1.73 -2.85 -0.11", "Se 0.00 -3.72 1.54", "Se 0.00 -3.79 -1.74", "W 1.73 -2.85 -0.12", "Se 3.31 -3.81 1.62", "Se -3.31 -3.81 1.62", "Se -4.99 -0.96 -1.69", "W -3.34 -0.06 0.00", "Se -1.63 -0.92 1.52", "Se -1.76 -1.02 -1.76"], "landing_from_above": ["Bi 0.00 0.00 3.04", "W 3.40 -0.01 0.07", "Se 4.94 -0.96 -1.68", "Se -3.33 1.92 1.70", "Se -3.25 1.88 -1.62", "Se 2.06 -1.19 1.94", "Se 1.59 -0.92 -1.36", "W -1.69 2.95 0.07", "Se 0.00 2.38 1.94", "Se 0.00 1.83 -1.36", "Se -1.64 4.76 -1.68", "W 1.69 2.95 0.07", "Se 3.33 1.92 1.70", "Se 3.25 1.88 -1.62", "Se 1.64 4.76 -1.68", "W -1.71 -2.94 0.07", "Se 0.00 -3.84 1.70", "Se 0.00 -3.75 -1.62", "W 1.71 -2.94 0.07", "Se 3.39 -3.91 1.68", "Se -3.39 -3.91 1.68", "Se -4.94 -0.96 -1.68", "W -3.40 -0.01 0.07", "Se -2.06 -1.19 1.94", "Se -1.59 -0.92 -1.36"], "landing_from_below": ["Bi 0.00 0.00 -3.04", "W 3.40 -0.01 -0.07", "Se 5.08 -0.98 -1.68", "Se -3.25 1.88 1.62", "Se -3.33 1.92 -1.70", "Se 1.59 -0.92 1.36", "Se 2.06 -1.19 -1.94", "W -1.69 2.95 -0.07", "Se 0.00 1.83 1.36", "Se 0.00 2.38 -1.94", "Se -1.70 4.89 -1.68", "W 1.69 2.95 -0.07", "Se 3.25 1.88 1.62", "Se 3.33 1.92 -1.70", "Se 1.70 4.89 -1.68", "W -1.71 -2.94 -0.07", "Se 0.00 -3.75 1.62", "Se 0.00 -3.84 -1.70", "W 1.71 -2.94 -0.07", "Se 3.30 -3.80 1.67", "Se -3.30 -3.80 1.68", "Se -5.08 -0.98 -1.68", "W -3.40 -0.01 -0.07", "Se -1.59 -0.92 1.36", "Se -2.06 -1.19 -1.94"], "deepest_minimum": ["Bi -0.16 0.09 0.00", "W 3.46 -0.08 0.00", "Se 5.06 -1.00 -1.70", "Se -3.30 1.90 1.66", "Se -3.30 1.90 -1.66", "Se 1.86 -1.07 1.66", "Se 1.86 -1.07 -1.66", "W -1.70 2.97 0.00", "Se 0.04 2.21 1.72", "Se 0.04 2.21 -1.72", "Se -1.66 4.85 -1.68", "W 1.67 3.06 0.00", "Se 3.27 1.89 1.63", "Se 3.27 1.89 -1.63", "Se 1.68 4.90 -1.70", "W -1.82 -2.97 0.00", "Se 0.00 -3.78 1.63", "Se 0.00 -3.78 -1.63", "W 1.80 -2.96 0.00", "Se 3.40 -3.88 1.70", "Se -3.41 -3.90 1.69", "Se -5.03 -0.99 -1.68", "W -3.43 -0.01 0.00", "Se -1.90 -1.14 1.72", "Se -1.90 -1.14 -1.72"], "top_of_the_path": ["Bi 0.00 -0.01 -2.02", "W 3.46 0.00 -0.14", "Se 5.19 -1.01 -1.67", "Se -3.22 1.87 1.54", "Se -3.39 1.93 -1.77", "Se 1.65 -0.96 1.33", "Se 2.29 -1.29 -1.99", "W -1.69 2.96 -0.18", "Se 0.00 1.73 1.13", "Se 0.00 2.58 -2.09", "Se -1.72 4.97 -1.71", "W 1.69 2.96 -0.18", "Se 3.22 1.87 1.54", "Se 3.39 1.93 -1.77", "Se 1.72 4.97 -1.71", "W -1.86 -2.93 -0.05", "Se 0.00 -3.67 1.58", "Se 0.00 -3.74 -1.65", "W 1.86 -2.93 -0.05", "Se 3.35 -3.83 1.72", "Se -3.36 -3.83 1.72", "Se -5.19 -1.01 -1.67", "W -3.46 0.00 -0.14", "Se -1.66 -0.96 1.33", "Se -2.29 -1.29 -1.99"]}, "run_times": ["relaxation with r²SCAN+rVV10 in our DFT code (3 atoms): 8 s on 8 vCPUs (AMD EPYC).", "starting structures, relaxed by the learned potential PET-MAD-S 1.6 (80 atoms): 45 s on 4 vCPUs (AMD EPYC).", "r²SCAN+rVV10 relaxations in our DFT code, with searches for lower electronic states, 29 runs (80 to 81 atoms): 159 to 1,547 s each on 16 vCPUs (AMD EPYC).", "a search for resting places and paths, by the learned potential PET-MAD-S 1.6 (81 atoms): 233 s on 8 vCPUs (Intel Xeon).", "r²SCAN+rVV10 climbing elastic band in our DFT code, with a search for lower electronic states at its top, 2 runs (81 atoms): 1,453 to 1,857 s each on 16 vCPUs (AMD EPYC).", "single points in our DFT code, with searches for lower electronic states, by r²SCAN+rVV10, rev-vdW-DF2, RPBE, 6 runs (1 to 81 atoms): 51 to 1,707 s each on 16 vCPUs (AMD EPYC).", "HSE06+rVV10 single point in our DFT code, started from r²SCAN+rVV10's, with searches for lower electronic states, 6 runs (1 to 81 atoms): 17 to 114 s each on one H200.", "single points in our DFT code, with searches for lower electronic states, by r²SCAN+rVV10 (80 atoms): 206 s on 16 vCPUs (AMD EPYC).", "r²SCAN+rVV10 relaxation of the solid metal in our DFT code (2 atoms): 22 s on 8 vCPUs (AMD EPYC)."]}